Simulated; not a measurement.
{"formula": "LiGdNiSn", "space_group": "F-43m", "property": "refractive index and optical absorption", "method": {"name": "r²SCAN by independent particles, moved to HSE06's gap, without excitons, local fields, phonons or spin–orbit coupling", "program": "dft", "known_error": "We have no test on magnets, and in our tests on 54 other crystals with direct gaps over 1.2 eV, it missed the refractive index measured below the gap by 3% on average."}, "notes": ["In a magnet one shift for all transitions is crude, and those within an ion's own shell, which colour many such crystals, are missing. Its magnetic order, with its orbitals, has less symmetry than the given structure, and so adds to any difference between polarisations. Domains, or warmth, would average that part out. r²SCAN misplaces the f levels of Gd, so the transitions from or to them are unreliable.", "The onsets share the error of HSE06's gap. In our tests on eight compounds of Cr, Fe, Co or Ni without moments, HSE06's gap was always wider than the measured one, by 0.5 to 2.3 eV, about as much as it lay above plain r²SCAN's.", "The remaining notes are on the crystal's structure and ground state.", "In an intermetallic compound, boride, carbide or silicide of a transition metal, the gap in r²SCAN can be too wide as well as too narrow.", "r²SCAN can choose the wrong magnetic order, or give one to a crystal that really has none."], "caution": "Some of these results are doubtful; see the notes after them.", "values": {"refractive_index_at_long_wavelengths": 4.56, "electronic_permittivity": 20.7, "refractive_index_at_589_nm": 3.69, "abbe_number": null, "onset_of_direct_absorption_at_1_per_μm_eV": 1.16, "onset_above_band_gap_eV": 0.59, "onset_of_direct_absorption_at_10_per_μm_eV": 1.21, "direct_absorption_at_589_nm_per_μm": 53, "efficiency_of_an_ideal_solar_cell_0.5_μm_thick_by_direct_absorption_percent": 11.3}, "structure": {"cell": {"a": 6.564}, "sites": [["Li", "4a", 0, 0, 0], ["Gd", "4c", 0.25, 0.25, 0.25], ["Ni", "4b", 0.5, 0.5, 0.5], ["Sn", "4d", 0.75, 0.75, 0.75]], "relaxed_in": "r²SCAN", "starting_structure": "a calculated one from the Open Quantum Materials Database"}, "ground_state": {"method": "r²SCAN", "program": "dft", "energy_above_hull_meV_per_atom": 0, "magnetic_order": "antiferromagnetic"}, "notes_on_the_results": {"notes": ["Every transition is moved up by 0.22 eV, which makes the least direct gap 1.11 eV, as in HSE06. The band gap in HSE06 is 0.56 eV, and without phonons nothing is absorbed between the two.", "The transition across r²SCAN's least direct gap is weak: its Kane energy 2|p|²/m is 0.02 eV, as a mean over polarisations. The first transition at that point whose mean Kane energy is 1 eV or more lies 0.91 eV higher.", "The polarisations' onsets lie close together: their spread, from where one reaches 1 per μm to where all do, is 0.01 eV.", "Up to 8 eV, the mean ε₂, smoothed by 0.1 eV, has peaks of 29 at 1.8 eV, 20 at 2.5 eV and 17 at 4.1 eV.", "Light of 589 nm lies above the direct gap, so the index there is the real part of a complex one, which we haven't tested and which can change fast with the wavelength. The mean index doesn't rise from 656 nm to 486, where it is 4.52 and 4.08, so it has no Abbe number.", "Sunlight (AM1.5G) offers 64.1 mA/cm² above the band gap of 0.56 eV, of which a film 500 nm thick on a mirror, with no reflection at its front, absorbs 42.5 by direct transitions. With only the radiative loss of a perfect absorber with that gap, a film's efficiency would be 11.3%. With so indirect a gap a real film also absorbs with a phonon's help, as silicon does, and could be far more efficient.", "The order of its spins splits polarisations that the given structure makes alike, so the spread of the onsets is unsure, and the birefringence may owe something to that order."]}, "run_times": {"this_property": ["HSE06 single point with band energies, 2 runs (8 atoms, 49 k-points, spin-polarised): 17 s (bands at 1 k-point) and 54 s (bands at 7 k-points) on 16 vCPUs (Intel Xeon).", "PBEsol+U single point (8 atoms, 25 k-points, spin-polarised): 3 s on 4 vCPUs (Intel Xeon).", "HSE06 single point (8 atoms, 49 k-points, spin-polarised): 16 s on 16 vCPUs (Intel Xeon).", "r²SCAN single point with independent-particle optics (8 atoms, 256 k-points, 116 bands, k·p interpolation between the k-points, spin-polarised): 1.8 min on 4 vCPUs (Intel Xeon).", "r²SCAN single point with independent-particle optics (8 atoms, 256 k-points, 1 k-point for the optics, 46 empty bands, spin-polarised): 47 s on 4 vCPUs (Intel Xeon).", "Together these used 34 vCPU-minutes."]}}